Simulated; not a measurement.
{"formula": "Sr2Ca6Mn7FeO24", "space_group": "Amm2", "property": "relaxed structure and formation energy", "method": {"name": "r²SCAN+U (U = 1.7 eV on Mn and 2.5 eV on Fe)", "program": "dft", "known_error": "On oxides and halides with a U in our tests, it missed measured formation enthalpies by 0.03 eV per atom and volumes by 1% on average. Its competing phases and elements may have used any of our builds. Put on one zero, their energies agreed within 0.13 meV per atom in nine of ten, but about one magnetic run in fifty ended in another state."}, "notes": ["A learned potential took the relaxation's first steps, and DFT finished it. No distortion of lower symmetry was looked for, except any that an order of spins or orbitals brings, so the crystal may be unstable against one.", "The hull is built from a list of measured and predicted phases of these elements, in the same method. Most of those were relaxed by a learned potential and then loosely by DFT, which in a few left the potential's cell as it was.", "The energies of the metals with a U, and of O₂, F₂ and Cl₂, each have a shift that is fitted to measured formation enthalpies.", "The states at the Fermi level are averaged over about 0.1 eV.", "A label such as Ca1 counts that element's sites, in the structure's order.", "The formation energy is relative to fcc Sr (ferromagnetic in r²SCAN, unlike the real metal; the moments lower that metal by about 8 meV per Sr atom), fcc Ca, Mn's fitted energy, Fe's fitted energy and O₂'s fitted energy.", "r²SCAN+U can choose the wrong magnetic order, or give one to a crystal that really has none."], "caution": "Some of these results are doubtful; see the notes after them.", "structure": {"cell": {"a": 7.509, "b": 10.621, "c": 10.621}, "sites": [["Sr", "4c", 0.2498, 0, -0.0004], ["Ca", "4c", 0.25, 0, 0.5], ["Ca", "8f", 0.2496, 0.2504, 0.2499], ["Mn", "2a", 0, 0, 0.2514], ["Mn", "2a", 0, 0, 0.748], ["Mn", "2b", 0.5, 0, 0.748], ["Mn", "4d", 0, 0.2482, 0.4998], ["Mn", "4e", 0.5, 0.2485, 0.4999], ["Fe", "2b", 0.5, 0, 0.2515], ["O", "4c", 0.2492, 0, 0.2535], ["O", "4c", 0.2499, 0, 0.7463], ["O", "4d", 0, 0.1242, 0.3758], ["O", "4d", 0, 0.124, 0.6238], ["O", "4d", 0, 0.128, 0.8717], ["O", "4d", 0, 0.1281, 0.1276], ["O", "4e", 0.5, 0.1239, 0.624], ["O", "4e", 0.5, 0.1243, 0.3765], ["O", "4e", 0.5, 0.1278, 0.8717], ["O", "4e", 0.5, 0.1286, 0.1275], ["O", "8f", 0.2497, 0.2466, 0.4997]], "relaxed_in": "r²SCAN+U (U = 1.7 eV on Mn and 2.5 eV on Fe)", "before_relaxation": {"source": "a calculated one from the Materials Project", "space_group": "Amm2", "cell": {"a": 7.673, "b": 10.855, "c": 10.852}, "sites": [["Sr", "4c", 0.2501, 0, 0], ["Ca", "4c", 0.2501, 0, 0.4997], ["Ca", "8f", 0.25, 0.2499, 0.2498], ["Mn", "2a", 0, 0, 0.2513], ["Mn", "2a", 0, 0, 0.7486], ["Mn", "2b", 0.5, 0, 0.7487], ["Mn", "4d", 0, 0.2488, 0.4999], ["Mn", "4e", 0.5, 0.2487, 0.4999], ["Fe", "2b", 0.5, 0, 0.2512], ["O", "4c", 0.2454, 0, 0.2532], ["O", "4c", 0.2497, 0, 0.7463], ["O", "4d", 0, 0.125, 0.3756], ["O", "4d", 0, 0.1245, 0.6246], ["O", "4d", 0, 0.128, 0.8715], ["O", "4d", 0, 0.1286, 0.1276], ["O", "4e", 0.5, 0.1241, 0.6248], ["O", "4e", 0.5, 0.1267, 0.3778], ["O", "4e", 0.5, 0.1277, 0.8713], ["O", "4e", 0.5, 0.13, 0.1254], ["O", "8f", 0.2492, 0.2465, 0.4998]]}}, "values": {"formation_energy_eV_per_atom": -2.455, "energy_above_hull_meV_per_atom": 60, "band_gap_eV": 0.0, "states_at_fermi_level_per_eV_per_atom": 0.08, "unenhanced_sommerfeld_coefficient_mJ_per_K2_per_mol_of_atoms": 0.18, "density_g_per_cm3": 4.86, "volume_Å3_per_atom": 10.59, "magnetic_order": "ferrimagnetic", "kind_of_order_is_decided_in_this_method": true, "net_moment_μB_per_formula_unit": 7.2, "dimensions_of_bonding": 3, "is_polar": true, "nearest_neighbours_Å": {"Mn–O": 1.86, "Fe–O": 1.87, "Ca–O": 2.62, "Sr–O": 2.69}, "neighbours": {"Sr": "12 O (11 at 2.69 and 1 at 2.70 Å) [SrO₁₂ cuboctahedron]", "Ca1 and Ca2": "12 O at 2.62 to 2.67 Å [CaO₁₂ cuboctahedron]", "Mn1, Mn2, Mn3, Mn4 and Mn5": "6 O at 1.86 to 1.89 Å [MnO₆ octahedron]", "Fe": "6 O (2 at 1.87, 2 at 1.88 and 2 at 1.90 Å) [FeO₆ octahedron]", "O1": "1 Mn at 1.87 Å, 1 Fe at 1.88 Å (Mn–O–Fe 179°), 3 Ca (1 at 2.62 and 2 at 2.66 Å) and 1 Sr at 2.70 Å", "O2 and O11": "2 Mn at 1.88 Å (179° apart), 3 Ca at 2.62 to 2.66 Å and 1 Sr at 2.69 Å", "O3, O4 and O7": "2 Mn at 1.86 to 1.87 Å (180° apart) and 4 Ca at 2.64 to 2.67 Å", "O5, O6 and O9": "2 Mn at 1.89 Å (178° apart), 2 Ca at 2.62 Å and 2 Sr at 2.69 Å", "O8": "1 Mn at 1.86 Å, 1 Fe at 1.87 Å (Mn–O–Fe 180°) and 4 Ca (2 at 2.64 and 2 at 2.67 Å)", "O10": "1 Mn at 1.88 Å, 1 Fe at 1.90 Å (Mn–O–Fe 178°), 2 Ca at 2.63 Å and 2 Sr at 2.69 Å"}, "shortest_distances_of_other_pairs_Å": {"Ca–Mn": 3.23, "Ca–Fe": 3.24, "Sr–Mn": 3.26, "Sr–Fe": 3.27, "Mn–Mn": 3.73, "Mn–Fe": 3.73, "Ca–Ca": 3.75, "Sr–Ca": 3.75, "Sr–Sr": 3.75}, "lowest_mixture_of_other_formulas": [{"formula": "Ca2Mn3O8", "space_group": "C2/m", "share_of_atoms": 0.487, "formation_energy_eV_per_atom": -2.432, "structure_is_from": "the Materials Project"}, {"formula": "Ca2MnO4", "space_group": "I4_1/acd", "share_of_atoms": 0.263, "formation_energy_eV_per_atom": -2.784, "structure_is_from": "the Materials Project"}, {"formula": "SrFeO3", "space_group": "Pm-3m", "share_of_atoms": 0.125, "formation_energy_eV_per_atom": -2.236, "structure_is_from": "the Materials Project"}, {"formula": "SrMnO3", "space_group": "C222_1", "share_of_atoms": 0.125, "formation_energy_eV_per_atom": -2.551, "structure_is_from": "the Materials Project"}], "energy_above_that_mixture_meV_per_atom": 60}, "notes_on_the_results": {"notes": ["Through its 12 O, Sr shares faces with 2 Sr, 4 Ca, 7 Mn and 1 Fe, and corners with 12 Ca. Through its 12 O, Ca1 shares faces with 6 Ca, 7 Mn and 1 Fe, and corners with 4 Sr and 8 Ca. Through its 12 O, Ca2 shares faces with 2 Sr, 4 Ca, 7 Mn and 1 Fe, and corners with 4 Sr and 8 Ca. Through their 6 O, Mn1 and Mn5 each share faces with 2 Sr and 6 Ca, and corners with 4 Mn (Mn–O–Mn 178 to 180°) and 2 Fe. Through their 6 O, Mn2 to Mn4 each share faces with 2 Sr and 6 Ca, and corners with 6 Mn (Mn–O–Mn 178 to 180°). Through its 6 O, Fe shares faces with 2 Sr and 6 Ca, and corners with 6 Mn.", "No other structure of this formula was found to lie lower.", "Occupations of the d shells' natural orbitals, out of 1 for each spin, with U = 2.5 eV on Fe and 1.7 eV on Mn: Mn1, majority 0.99 × 3, 0.52, 0.44 and minority 0.30, 0.29, 0.16 × 3; Mn2, majority 0.99 × 3, 0.45 × 2 and minority 0.31 × 2, 0.17 × 3; Mn3, majority 0.99 × 3, 0.45, 0.44 and minority 0.31 × 2, 0.17 × 3; Mn4, majority 0.99 × 3, 0.45, 0.44 and minority 0.31 × 2, 0.17 × 3. Other sites are left out.", "The electrons with a U may settle in several states, and this is the lowest that a search found in this cell.", "The crystal comes out as a metal with its U, which suits insulators: a U favours moments, and an order of charges or orbitals that would open a gap can be missed."]}, "run_times": {"relaxation_and_ground_state": ["The learned potential PET-OMat, first guess at the structure, which DFT may not use (40 atoms): 12 s on 4 vCPUs (AMD EPYC).", "r²SCAN+U single point, 75 runs: from 19 s (40 atoms, 3×3×3 k-mesh, spin-polarised) to 2.9 min (80 atoms, 45 k-points, spin-polarised, light settings) on 16 vCPUs, summing to 75 min.", "r²SCAN+U single point, 6 runs (40 atoms, 16 k-points, spin-polarised, light settings): 30 to 91 s each on 4 vCPUs, summing to 7.6 min.", "r²SCAN+U search for the lowest filling of the orbitals, 2 runs (40 atoms, 8 k-points, spin-polarised, light settings): 85 s to 2.8 min each on 4 vCPUs.", "r²SCAN+U relaxation, 2 runs (40 atoms, 96 k-points, spin-polarised, 6 steps): 98 s to 1.8 min each on 16 vCPUs.", "r²SCAN+U single point with band energies, 2 runs (40 atoms, 200 k-points, spin-polarised): 1.7 min (bands at 5 k-points) and 8.1 min (bands at 113 k-points) on 16 vCPUs.", "Together these used 24 vCPU-hours."]}}